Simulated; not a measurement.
{"formula": "Zr3Co2Pd", "space_group": "P4/mmm", "property": "magnetic ground state among collinear orders", "method": {"name": "r²SCAN", "program": "dft", "known_error": "On metals of V to Ni other than oxides and halides in our tests, it told rightly whether a magnet has a net moment or is an antiferromagnet in 82 of 96, made strong magnets' net moments 14% too large on average, and gave moments to 13 of 22 that have no magnetic order. Its competing phases and elements may have used any of our builds. Put on one zero, their energies agreed within 0.13 meV per atom in nine of ten, but about one magnetic run in fifty ended in another state."}, "notes": ["The moments are spins alone, and a site's is that within a sphere whose radius is about 0.4 of its atom's shortest bond.", "A label such as Zr2 counts that element's sites, in the structure's order.", "r²SCAN puts the magnetic metals Cr, Fe and Co too low in energy beside many of their compounds, so one that has been made can seem unstable, most of all where that element is among its competing phases.", "Plain r²SCAN's moments in the antiferromagnetic metals that we tested were about right where the measured ones are large, but 1 to 2 μB too high where those are about 2 μB or less. Plain r²SCAN also gives moments, small or large, to many metals that have no magnetic order."], "caution": "Some of these results are doubtful; see the notes after them.", "values": {"magnetic_order": "antiferromagnetic", "kind_of_order_is_decided_in_this_method": true, "net_moment_μB_per_formula_unit": 0.0, "site_moments_μB": {"Zr2": [0.12, -0.12], "Co": [1.57, -1.57]}, "list_of_orders": [{"order": "the ground state's order (spins opposed in none of the Co–Co pairs at 3.21 Å, all at 3.23 Å and all at 6.79 Å)", "energy_meV_per_magnetic_atom": -18.4}, {"order": "spins opposed in none of the Co–Co pairs at 3.21 Å, none at 3.23 Å and all at 6.79 Å", "energy_meV_per_magnetic_atom": -8.9}, {"order": "parallel spins", "energy_meV_per_magnetic_atom": 0}, {"order": "spins opposed in none of the Co–Co pairs at 3.21 Å, all at 3.23 Å and none at 6.79 Å", "energy_meV_per_magnetic_atom": 9.8}, {"order": "spins opposed in all of the Co–Co pairs at 3.21 Å, none at 3.23 Å and all at 6.79 Å", "energy_meV_per_magnetic_atom": 70}]}, "structure": {"cell": {"a": 3.208, "c": 10.03}, "sites": [["Zr", "1a", 0, 0, 0], ["Zr", "2g", 0, 0, 0.321], ["Co", "2h", 0.5, 0.5, 0.1604], ["Pd", "1d", 0.5, 0.5, 0.5]], "relaxed_in": "r²SCAN", "starting_structure": "a calculated one from the Alexandria database"}, "ground_state": {"method": "r²SCAN", "program": "dft", "energy_above_hull_meV_per_atom": 32}, "notes_on_the_results": {"notes": ["By their coarse meshes of k-points, the list's energies can be several meV off.", "Spins are opposed in 1/5 of the Co–Co pairs at 3.21 Å and in half at 4.54 Å. The spins form alternating (001) layers, 3.2 to 6.8 Å apart.", "This is the lowest state found from 13 collinear starts. The list's distances and energies, per Co, are from rougher runs with fewer k-points, on the structure relaxed from parallel spins. With the two compared states relaxed and with the full k-points, this state lies 19.7 meV per Co below parallel spins. The list leaves out further states, from +32 up."]}}